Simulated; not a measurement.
{"formula": "ZrRu4Ga3", "space_group": "R-3m", "property": "relaxed structure and formation energy", "method": {"name": "r²SCAN", "program": "dft", "known_error": "On alloys and other crystals with few anions or none in our tests, it missed measured formation enthalpies by 0.05 eV per atom and volumes by 1.5% on average. Its competing phases and elements may have used any of our builds. Put on one zero, their energies agreed within 0.13 meV per atom in nine of ten, but about one magnetic run in fifty ended in another state."}, "notes": ["A learned potential took the relaxation's first steps, and DFT finished it. No distortion of lower symmetry was looked for, except any that an order of spins or orbitals brings, so the crystal may be unstable against one.", "The hull is built from a list of measured and predicted phases of these elements, in the same method. Most of those were relaxed by a learned potential and then loosely by DFT, which in a few left the potential's cell as it was.", "In our tests the cohesive energies of 22 transition metals missed by 0.4 eV per atom on average, and a compound carries its elements' errors in proportion.", "The states at the Fermi level are averaged over about 0.1 eV.", "A label such as Ru1 counts that element's sites, in the structure's order.", "The formation energy is relative to ω-Zr (lower in r²SCAN than its usual form), hcp Ru and α-Ga.", "Our list of phases has no other structure of this formula, so none was compared."], "values": {"formation_energy_eV_per_atom": -0.488, "energy_above_hull_meV_per_atom": 10, "cohesive_energy_eV_per_atom": 5.41, "band_gap_eV": 0.0, "states_at_fermi_level_per_eV_per_atom": 0.7, "unenhanced_sommerfeld_coefficient_mJ_per_K2_per_mol_of_atoms": 1.66, "density_g_per_cm3": 10.14, "volume_Å3_per_atom": 14.43, "magnetic_order": "none", "kind_of_order_is_decided_in_this_method": false, "list_of_orders": [{"order": "parallel spins", "energy_meV_per_magnetic_atom": -0.8}, {"order": "no moments", "energy_meV_per_magnetic_atom": 0}], "dimensions_of_bonding": 3, "is_polar": false, "nearest_neighbours_Å": {"Ru–Ga": 2.55, "Zr–Ru": 2.69}, "neighbours": {"Zr": "8 Ru (6 at 2.69 and 2 at 2.74 Å) and 6 Ga at 3.04 Å", "Ru1": "7 Ga (1 at 2.58, 3 at 2.63 and 3 at 2.72 Å), 1 Zr at 2.74 Å and 6 Ru (3 at 2.95 and 3 at 3.08 Å)", "Ru2": "5 Ga (1 at 2.55, 3 at 2.62 and 1 at 2.67 Å), 3 Zr at 2.69 Å and 6 Ru (3 at 3.08 and 3 at 3.17 Å)", "Ga1": "8 Ru (2 at 2.55 and 6 at 2.63 Å) [cube]", "Ga2": "8 Ru at 2.58 to 2.72 Å and 3 Zr at 3.04 Å"}, "shortest_distances_of_other_pairs_Å": {"Ga–Ga": 3.1}, "lowest_mixture_of_other_formulas": [{"formula": "ZrRu3Ga2", "space_group": "P-3m1", "share_of_atoms": 0.5, "formation_energy_eV_per_atom": -0.549, "structure_is_by_analogy": true}, {"formula": "ZrRu6Ga5", "space_group": "Cmmm", "share_of_atoms": 0.5, "formation_energy_eV_per_atom": -0.447, "structure_is_from": "Alexandria"}], "energy_above_that_mixture_meV_per_atom": 10}, "structure": {"cell": {"a": 4.358, "c": 21.054}, "sites": [["Zr", "3a", 0, 0, 0], ["Ru", "6c", 0, 0, 0.13], ["Ru", "6c", 0, 0, 0.3791], ["Ga", "3b", 0, 0, 0.5], ["Ga", "6c", 0, 0, 0.2524]], "relaxed_in": "r²SCAN", "before_relaxation": {"source": "a calculated one from the Alexandria database", "space_group": "R-3m", "cell": {"a": 4.396, "c": 21.293}, "sites": [["Zr", "3a", 0, 0, 0], ["Ru", "6c", 0, 0, 0.1299], ["Ru", "6c", 0, 0, 0.3793], ["Ga", "3b", 0, 0, 0.5], ["Ga", "6c", 0, 0, 0.2526]]}}, "notes_on_the_results": {"notes": ["The relaxed crystal is itself among the listed phases, one from Alexandria.", "No state is clearly lower than this one, of those found from eight collinear starts. The list's distances and energies, per magnetic atom, are from rougher runs with fewer k-points, on the structure relaxed from parallel spins. With the full k-points, and relaxed only where that promised a gain, this state lies 0.1 meV per magnetic atom above parallel spins. That is so slight that the simpler state is shown by convention. The atoms that count as magnetic here are half of the Ru."]}, "run_times": {"relaxation_and_ground_state": ["The learned potential PET-MAD, first guess at the structure, which DFT may not use (8 atoms): 14 s on 4 vCPUs (AMD EPYC).", "r²SCAN single point, 15 runs: from 5 s (8 atoms, 256 k-points, light settings) to 34 s (16 atoms, 128 k-points, spin-polarised, light settings) on 4 vCPUs, summing to 4.0 min.", "r²SCAN single point, 4 runs (spin-polarised): from 13 s (8 atoms, 864 k-points) to 41 s (16 atoms, 128 k-points, light settings) on 16 vCPUs (AMD EPYC), summing to 84 s.", "r²SCAN relaxation (8 atoms, 392 k-points, 6 steps): 9 s on 16 vCPUs (AMD EPYC).", "r²SCAN single point with band energies (8 atoms, 500 k-points, bands at 213 k-points): 9 s on 16 vCPUs (AMD EPYC).", "Together these used 44 vCPU-minutes."]}}